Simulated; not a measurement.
{"formula": "ZnSnAsP", "space_group": "I2_12_12_1", "property": "point defect", "of": {"defect": "Al on Zn's site"}, "method": {"name": "HSE06 supercell at one k-point, with the atoms held where r²SCAN left them after a search in PBEsol, and corrected for its size", "program": "VASP 6.6.1, with our DFT code for the band gap and the permittivities, and pydefect 0.10.1 for the correction", "known_error": "Twenty donors' levels were 0.13 eV from measured ones on average, but the eight deeper than 0.1 eV were 0.3 off and the worst 1.2."}, "notes": ["Charges from +1 to −1 were calculated, in a supercell of 48 atoms whose images lie 10.8 Å apart. There, at one mean-value k-point, away from Γ, VASP relaxed eleven defect structures with PBEsol, and then, with r²SCAN, the best at each charge that the defect held. A relaxation stops, often at its first step in the second functional, once it is predicted to gain under 4 meV more in the first or 8 meV in the second, and that gain is counted. One that runs out of steps may have up to 50 meV left. The size correction (after Kumagai and Oba) uses a static permittivity of 14.1 to 14.3 by axis.", "Only the nearest neighbours are listed, so longer bonds may be left out.", "A shallow level's depth isn't the hybrid's own, since the model takes its mass and permittivity from the study in r²SCAN."], "caution": "Some of these results are doubtful; see the notes after them.", "structure": {"cell": {"a": 5.737, "b": 5.766, "c": 11.557}, "sites": [["Zn", "4c", 0, 0.25, 0.1164], ["Sn", "4c", 0, 0.25, 0.6236], ["As", "4a", 0.779, 0, 0.25], ["P", "4b", 0.25, 0.0169, 0]], "relaxed_in": "r²SCAN", "starting_structure": "a calculated one, made by putting other elements into a structure from the Materials Project or the Crystallography Open Database and relaxing it with the learned potential PET-OMat"}, "values": {"host_band_gap_eV": 1.14, "stable_charges": [1, 0], "transition_levels": [{"charges": "+1/0", "above_valence_band_eV": 1.14, "below_conduction_band_eV": 0.0, "kind": "shallow donor"}]}, "ground_state": {"method": "r²SCAN", "program": "our DFT code", "energy_above_hull_meV_per_atom": 5, "magnetic_order": "none"}, "notes_on_the_results": {"notes": ["VASP then ran HSE06 on two of the defect's structures and on the perfect cell, with the atoms held. Those are the states that were stable in r²SCAN or might become so, and the hybrid hasn't tested any other charge. The valence-band top is the perfect cell's highest level, moved by r²SCAN's step from its k-point to the true top, and the gap of 1.1 eV is HSE06's by our DFT code. These values leave out spin–orbit coupling, which narrows the ground state's gap by 0.06 eV.", "As the Fermi level rises through the gap, the defect's charge goes from +1 to 0. (+1/0) is shallow: no deeper state of its electron was found, and a hydrogen-like model with a calculated band mass of 0.085 free-electron masses binds it by under 0.01 eV. No negative state was found to be stable in the gap.", "Counting from the valence-band top, the study from r²SCAN's energies, in the same gap, has (+1/0) shallow, under 0.01 eV from the conduction-band bottom by a hydrogen-like model.", "At a charge of +1, it has 2 P at 2.41 Å and 2 As at 2.48 Å, where Zn had 2 P at 2.38 Å and 2 As at 2.46 Å.", "In HSE06 some of the charge is in a band at a charge of 0, so that state is left out.", "At a charge of −1 the extra electrons spread widely from each of the search's usual starting structures that settled in PBEsol, whose conduction band lies too low. So four distorted starting structures were relaxed again at a k-point where that band lies 0.08 eV higher. The lowest structure that kept those electrons localised was relaxed in r²SCAN at the usual k-point, and kept them there too.", "These further numbers aren't settled. A state at a charge of 0 isn't counted, since some of the charge is in a band. If it is counted, then by HSE06's own states, at +1 and 0, (+1/0) lies 0.62 eV inside the conduction band. The energy of so spread an electron depends on the cell. At its one k-point, the perfect crystal's lowest empty level lies 0.99 eV above the conduction-band bottom, and the electron gains up to 0.11 eV by exchange with itself.", "The remaining notes are on the crystal's structure and ground state.", "At its size, the gap in r²SCAN is typically 20 to 40% too narrow, by our tests, and can be under half the real one."]}, "run_times": {"this_property": ["Our DFT code, r²SCAN single point (8 atoms, 48 k-points): 7 s on 4 vCPUs (AMD EPYC).", "Our DFT code, HSE06 single point with band energies (8 atoms, 75 k-points, bands at 1 k-point): 56 s on 16 vCPUs (AMD EPYC).", "Our DFT code, r²SCAN single point with band energies (8 atoms, 5×5×5 k-mesh, bands at 4 k-points): 12 s on 4 vCPUs (AMD EPYC).", "Our DFT code, r²SCAN DFPT Γ-point phonons, permittivity and Born charges with their ground state (8 atoms, 200 k-points, further k-points of its own for the field's response): 6.9 min on 16 vCPUs (AMD EPYC).", "pydefect, finite-size charge corrections, 12 runs: 2 to 7 s each on 4 vCPUs, summing to 35 s.", "Its runs, timed or not, include those on the perfect crystal, and the semilocal search for the defect's structures."]}}